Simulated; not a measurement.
{"formula": "BaIr2BP", "space_group": "I4mm", "property": "Bader charges", "method": {"name": "r²SCAN, with Bader's analysis of the density", "program": "our DFT code", "known_error": "In our tests on over 100 crystals, our DFT code's and VASP's mean charges of an element differed by 0.01 e in the median, and by about 0.3 e at most, in perchlorates, where our DFT code's match a calculation with all the electrons."}, "notes": ["A Bader charge is not an oxidation state: in a salt it's usually smaller, and in an alloy it also counts how the atoms share the space.", "Our own script averages the atoms' charges, and gives any maximum of the density on a bond between two like atoms of a non-metal or metalloid to those atoms.", "Electrons between the atoms, as in an electride, count as an atom's unless the density has a maximum there.", "The values leave out spin–orbit coupling."], "values": {"mean_charges_e": {"Ba": 1.32, "Ir": -0.49, "B": -0.05, "P": -0.3}, "mean_basin_volumes_Å3": {"Ba": 25.5, "Ir": 19.2, "B": 11.6, "P": 18.2}}, "structure": {"cell": {"a": 3.941, "c": 12.062}, "sites": [["Ba", "2a", 0, 0, 0], ["Ir", "4b", 0, 0.5, 0.2475], ["B", "2a", 0, 0, 0.6781], ["P", "2a", 0, 0, 0.3515]], "relaxed_in": "r²SCAN", "starting_structure": "a calculated one from the Open Quantum Materials Database"}, "ground_state": {"method": "r²SCAN", "program": "our DFT code", "energy_above_hull_meV_per_atom": 0, "magnetic_order": "none"}, "run_times": {"this_property": ["Our DFT code, r²SCAN single point with Bader charges (5 atoms, 972 k-points): 25 s on 4 vCPUs (AMD EPYC)."]}}